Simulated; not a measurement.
{"formula": "RbLa9Ir4O24", "space_group": "I4/m", "property": "magnetic ordering temperature, exchange couplings and magnons", "method": {"name": "r²SCAN fit to collinear orders' energies, with a classical Monte Carlo", "program": "The DFT code and UppASD 6.0.2", "known_error": "On insulators in our tests, it came within a quarter of the measured ordering temperature for 8 of 17, and was mostly too high."}, "notes": ["These values belong to the calculated collinear order, which may well not be the real one, and another order would have others.", "The couplings are from the energies of collinear orders, with the relaxed crystal held. 19 runs were made, in cells of up to 76 atoms. The k-meshes have 16 to 32 points. The order's distortion, which is averaged out of the structure, is left out of these runs too. It lowers the calculated order, so the model can understate that order's stability and its ordering temperature.", "The Curie–Weiss temperature is much rougher than an ordering temperature, and can have the wrong sign where couplings compete.", "With the same couplings, quantum spins S would have mean-field and Curie–Weiss temperatures (S + 1)/S times as large as these classical ones.", "An element's sites are numbered as they come in the structure.", "The values leave out spin–orbit coupling.", "The remaining notes are on the crystal's structure and ground state.", "The ground state's band edges weren't searched for again with spin–orbit coupling, so its gap with that may be too wide. The ground state's two gaps alone don't show whether spin–orbit coupling has inverted the bands.", "The magnetic orders were compared without spin–orbit coupling, which is strong on Ir, and can change which is lowest.", "r²SCAN can choose the wrong magnetic order, or give one to a crystal that really has none."], "caution": "Some of these results are doubtful; see the notes after them.", "values": {"neel_temperature_K": null}, "structure": {"cell": {"a": 7.729, "c": 17.964}, "sites": [["Rb", "2a", 0, 0, 0], ["La", "2b", 0, 0, 0.5], ["La", "16i", 0.1824, 0.3161, 0.3552], ["Ir", "4c", 0, 0.5, 0], ["Ir", "4e", 0, 0, 0.2603], ["O", "4e", 0, 0, 0.1512], ["O", "4e", 0, 0, 0.3728], ["O", "8h", 0.2074, 0.633, 0], ["O", "16i", 0.0602, 0.7554, 0.2656], ["O", "16i", 0.0987, 0.3675, 0.0879]], "relaxed_in": "r²SCAN", "starting_structure": "a measured one from the Crystallography Open Database"}, "ground_state": {"method": "r²SCAN", "program": "dft", "energy_above_hull_meV_per_atom": 0, "magnetic_order": "antiferromagnetic"}, "notes_on_the_results": {"notes": ["Those differ slightly, which adds to the error of any difference between the runs, and can by itself fail a check.", "The fit is too poor for any of the figures below to be given as a value. Such a misfit comes from couplings of more than two spins, from orbitals that are filled differently in different orders, or from longer couplings than could be fitted.", "They are fitted to E = −Σ J e·e over pairs of unit vectors, so a positive J favours parallel spins. There are 7 couplings, out to 7.7 Å, which take in those of longer bonds. Of the couplings, 5 are too small to tell from none, and taken as none. The fit misses the energies by 4.3 meV per spin, where those energies span 38 meV per spin. The spins are Ir1 2.0 and Ir2 2.0 μB, by the orders' net moments.", "The chief couplings in meV, each with the first atom's number of such neighbours and how their spins lie: Ir1–Ir1 −11.2 (4 at 5.46 Å, opposed); Ir1–Ir2 +2.3 (4 at 5.79 Å, half opposed).", "All of one atom's couplings add up to: Ir1 +44.6, Ir2 0.00 meV. In such a sum each counts as positive where it favours this order. In the model, parallel spins lie 18 meV per spin above this order, with the structure held.", "Cooled in UppASD, the model ends in a spiral or canted state, 0.24 meV per spin below this order. That gain is 2.1% of the cooled state's energy. In that state the Ir1–Ir2 pairs at 5.79 Å that are opposed in this order have a mean cosine of +0.11, and the Ir1–Ir2 pairs at 5.79 Å that are parallel in this order have a mean cosine of +0.10. The gain is under twice what the fit misses its own energies by, so it doesn't show which state is really lower.", "In a classical Monte Carlo (UppASD) the cooled state orders at 72 K, against 173 K in mean field. That state isn't the collinear order that was calculated. In one direction its order has next to no stiffness, since its layers or chains are hardly coupled or since couplings cancel, and a lone layer or chain of such spins never quite orders. So the Monte Carlo's figure is only an estimate: the temperature at which the order spreads across the finite sample that was simulated, or across one of its layers. Whether and where the real crystal orders would depend on its anisotropy and on quantum fluctuations, which are left out. The Curie–Weiss temperature is −50 K for these classical spins.", "The remaining notes are on the crystal's structure and ground state.", "In its magnetic order, a distortion shifts atoms by up to 0.03 Å, which is averaged out in the structure that is given.", "Without a U, the gap in r²SCAN of a compound with moments on an open d shell can be several times too narrow.", "By the formula's charges, its Ir has four 5d electrons, and in an octahedron spin–orbit coupling usually leaves such an ion with no moment (J = 0). So the real crystal may well have no moments on Ir, and no order of them. In our tests K₂OsBr₆ and Ba₂YIrO₆ kept their moments even with the coupling, though both are really non-magnetic (Warzanowski et al., doi:10.1103/PhysRevB.108.125120, 2023; and Hammerath et al., arXiv:1707.06027, 2017)."]}, "run_times": {"this_property": ["r²SCAN single point, 17 runs (spin-polarised): from 15 s (38 atoms, 32 k-points) to 3.5 min (76 atoms, 24 k-points) on 16 vCPUs, summing to 22 min.", "r²SCAN single point, 2 runs (spin-polarised): 39 s (38 atoms, 32 k-points) and 92 s (76 atoms, 16 k-points) on 16 vCPUs (AMD EPYC).", "UppASD, classical Heisenberg Monte Carlo temperature scan with the model's ground state (8 spins and 24 couplings per cell, supercells of some thousands of spins): 2.0 min on 16 vCPUs (AMD EPYC).", "Together these used 7.1 vCPU-hours."]}}